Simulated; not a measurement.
{"formula": "SrMnSn", "space_group": "P4/nmm", "property": "phonon spectrum", "method": {"name": "harmonic phonons by finite displacements in r²SCAN", "program": "The DFT code for the forces and phonopy 4.13 for the interpolation, with our own scripts for the force constants and sums", "known_error": "In our tests of r²SCAN on magnetic insulators, mostly with a U, the highest optical frequency at Γ, without any longitudinal shift, was typically 1% from the measured one and at worst 35% (17 crystals), and the entropy, which lacks the spins' part, up to 22% too low (4)."}, "notes": ["The force constants are from frozen waves at 6 distinct wavevectors, on a superlattice that is at least 9 Å across.", "On a superlattice under 10 Å across the displacements may be off by 5% or more, since it has few of the long waves on which they rest.", "The sums over the modes are given whether or not the crystal survives to each temperature, and leave out anharmonicity, thermal expansion and the spins' part.", "An instability between the calculated wavevectors could be missed, as could a weak one to a uniform strain.", "The Debye temperature is that of a Debye spectrum with the same mean frequency, and can lie far from the usual one, which rests on the sound waves.", "The dispersion's lines are in the reciprocal axes of the conventional cell, and run from Γ up to the wave that doubles the primitive cell. A point with * is interpolated, which is least sure for the lowest branches, and can make a real mode imaginary. On a superlattice under 10 Å across, a low mode with * can be off by half or more, as one was in our test of HfVGe. Without the LO–TO splitting, its longitudinal modes may be too low at ζ = 0, and any interpolated point is less sure.", "The values leave out spin–orbit coupling.", "The remaining notes are on the crystal's structure and ground state.", "The ground state's two gaps alone don't show whether spin–orbit coupling has inverted the bands.", "r²SCAN can choose the wrong magnetic order, or give one to a crystal that really has none."], "caution": "Some of these results are doubtful; see the notes after them.", "structure": {"origin_choice": 2, "cell": {"a": 4.675, "c": 7.704}, "sites": [["Sr", "2c", 0.25, 0.25, 0.3255], ["Mn", "2a", 0.75, 0.25, 0], ["Sn", "2c", 0.25, 0.25, 0.7891]], "relaxed_in": "r²SCAN", "starting_structure": "a measured one from the Crystallography Open Database"}, "values": {"has_imaginary_modes": false, "highest_frequency_cm-1": 191, "optical_frequencies_at_gamma_cm-1": [74, 74, 103, 103, 108, 111, 116, 117, 117, 159, 165, 165, 167, 167, 190], "frequencies_at_zone_boundary_cm-1": {"Z": [37, 37, 64, 68, 68, 83, 95, 95, 115, 124, 124, 130, 159, 164, 164, 167, 167, 191], "A": [54, 54, 85, 85, 98, 98, 109, 109, 111, 111, 134, 134, 148, 148, 169, 169, 175, 175], "R": [63, 63, 75, 75, 86, 86, 103, 103, 119, 119, 133, 133, 159, 159, 163, 163, 180, 180], "M": [71, 71, 81, 81, 98, 98, 102, 102, 105, 105, 137, 137, 148, 148, 170, 170, 174, 174], "X": [73, 73, 74, 74, 92, 92, 104, 104, 116, 116, 123, 123, 158, 158, 163, 163, 181, 181]}, "dispersion_cm-1": {"(ζ, 0, 0)": {"ζ = 0": [0, 0, 0, 74, 74, 103, 103, 108, 111, 116, 117, 117, 159, 165, 165, 167, 167, 190], "ζ = 1/8*": [23, 23, 36, 76, 81, 95, 103, 103, 115, 116, 116, 123, 157, 165, 165, 166, 170, 188], "ζ = 1/4*": [44, 46, 68, 78, 87, 94, 97, 102, 110, 113, 124, 126, 156, 163, 164, 165, 175, 186], "ζ = 3/8*": [62, 64, 79, 79, 85, 101, 102, 103, 108, 111, 125, 126, 157, 160, 163, 164, 178, 183], "ζ = 1/2": [73, 73, 74, 74, 92, 92, 104, 104, 116, 116, 123, 123, 158, 158, 163, 163, 181, 181]}, "(ζ, ζ, 0)": {"ζ = 0": [0, 0, 0, 74, 74, 103, 103, 108, 111, 116, 117, 117, 159, 165, 165, 167, 167, 190], "ζ = 1/8*": [32, 34, 47, 82, 82, 90, 100, 106, 113, 115, 117, 125, 155, 164, 164, 167, 171, 187], "ζ = 1/4*": [56, 62, 70, 79, 94, 98, 103, 107, 111, 115, 115, 125, 150, 161, 166, 169, 176, 182], "ζ = 3/8*": [63, 70, 77, 88, 98, 98, 101, 106, 106, 113, 128, 128, 148, 154, 169, 170, 175, 176], "ζ = 1/2": [71, 71, 81, 81, 98, 98, 102, 102, 105, 105, 137, 137, 148, 148, 170, 170, 174, 174]}, "(0, 0, ζ)": {"ζ = 0": [0, 0, 0, 74, 74, 103, 103, 108, 111, 116, 117, 117, 159, 165, 165, 167, 167, 190], "ζ = 1/8*": [13, 13, 20, 74, 74, 101, 101, 104, 112, 118, 118, 119, 159, 165, 165, 167, 167, 190], "ζ = 1/4*": [24, 24, 38, 72, 72, 98, 98, 98, 113, 121, 121, 124, 159, 165, 165, 167, 167, 190], "ζ = 3/8*": [33, 33, 55, 69, 69, 89, 96, 96, 115, 123, 123, 129, 159, 164, 164, 167, 167, 191], "ζ = 1/2": [37, 37, 64, 68, 68, 83, 95, 95, 115, 124, 124, 130, 159, 164, 164, 167, 167, 191]}}, "density_of_states": {"bin_width_cm-1": 10, "percent_of_modes": [0, 0, 0, 1, 2, 4, 5, 5, 8, 10, 10, 10, 9, 2, 1, 7, 14, 7, 4, 0]}, "mean_frequency_cm-1": 119, "mean_frequency_by_element_cm-1": {"Sr": 104, "Mn": 144, "Sn": 108}, "debye_temperature_of_the_mean_frequency_K": 228, "widest_gap_cm-1": 11, "branch_groups": [{"branches": 12, "range_cm-1": [0, 137], "kinetic_energy_percent": {"Sr": 47, "Sn": 39, "Mn": 14}}, {"branches": 6, "range_cm-1": [148, 191], "kinetic_energy_percent": {"Mn": 72, "Sn": 22}}], "zero_point_energy_meV_per_atom": 22.1, "vibrational_free_energy_meV_per_atom": {"50 K": 21, "100 K": 15, "200 K": -10, "298 K": -47, "600 K": -205, "1000 K": -474}, "vibrational_entropy_J_per_K_mol_atoms": {"50 K": 5.6, "100 K": 16.4, "200 K": 31.4, "298 K": 40.9, "600 K": 58.1, "1000 K": 70.8}, "isochoric_heat_capacity_J_per_K_mol_atoms": {"50 K": 11.0, "100 K": 19.4, "200 K": 23.3, "298 K": 24.2, "600 K": 24.8, "1000 K": 24.9}, "isochoric_specific_heat_at_298_K_J_per_g_K": 0.278, "mean_on_site_force_constant_N_per_m": {"Sr": 60, "Mn": 72, "Sn": 92}, "rms_displacement_along_one_axis_at_298_K_Å": {"Sr": 0.104, "Mn": 0.106, "Sn": 0.097}, "rms_displacement_along_one_axis_at_0_K_Å": {"Sr": 0.045, "Mn": 0.05, "Sn": 0.04}, "rms_displacement_by_axis_at_298_K_Å": {"Sr": {"c": 0.11, "perpendicular to c": 0.101}, "Mn": {"c": 0.098, "perpendicular to c": 0.11}, "Sn": {"c": 0.107, "perpendicular to c": 0.091}}}, "ground_state": {"method": "r²SCAN", "program": "dft", "energy_above_hull_meV_per_atom": 0, "magnetic_order": "antiferromagnetic"}, "notes_on_the_results": {"notes": ["With so small a gap the electrons are smeared by 0.15 eV, as a metal's are, which can put some of them across it.", "The band gap in r²SCAN is too small for Born charges, so the LO–TO splitting is left out near Γ, and the top of each band of modes may be too low. So may the highest frequency, and any gap between the bands may be too wide or not be real.", "The zone's boundary is listed only where a wave doubles the cell. The softest mode there has 51% of its kinetic energy on Sn, 25% on Sr and 24% on Mn, and moves the atoms mostly perpendicular to c.", "The forces are those of its calculated antiferromagnetic order at 0 K.", "The remaining notes are on the crystal's structure and ground state.", "Calculated moments can open a gap as narrow as this crystal's in one that is really a metal, as r²SCAN's do in TaSe₂, though a real gap may also be wider."]}, "run_times": {"this_property": ["r²SCAN single point, 20 runs (spin-polarised): from 17 s (12 atoms, 256 k-points) to 2.0 min (24 atoms, 128 k-points) on 16 vCPUs (AMD EPYC), summing to 27 min.", "phonopy, phonon spectrum and thermal properties from given force constants (6 atoms): 2 s on 4 vCPUs (AMD EPYC).", "phonopy, phonon density of states from given force constants (6 atoms): 2 s on 4 vCPUs (AMD EPYC).", "phonopy, phonon dispersion from given force constants (6 atoms): 2 s on 4 vCPUs (AMD EPYC).", "Together these used 7.1 vCPU-hours."]}}